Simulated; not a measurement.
{"formula": "PbPuBr6", "space_group": "C2/m", "property": "relaxed structure and formation energy", "method": {"name": "r²SCAN+rVV10", "program": "dft", "known_error": "On compounds of Pa to Cm in our tests, with or without rVV10, it missed over 50 measured formation enthalpies by 0.07 to 0.08 eV per atom and 147 volumes by 2.2% on average."}, "notes": ["A learned potential took the relaxation's first steps, and DFT finished it. No distortion of lower symmetry was looked for, except any that an order of spins or orbitals brings, so the crystal may be unstable against one.", "The values with spin–orbit coupling rest on a further run, with no atom moved and the spins started along c. All the others leave it out. With Pa to Cm we haven't tested the coupling's effect on the formation energy against measurement, and it can differ much between functionals and between programs.", "The hull is built from a list of measured and predicted phases of these elements, in the same method. Most of those were relaxed by a learned potential and then loosely by DFT, which in a few left the potential's cell as it was.", "In our tests the cohesive energies of Th to Cm missed by up to 1 eV per atom.", "Without spin–orbit coupling, which lowers free atoms of Tl, Pb, Bi and Po, the cohesive energy is too high.", "The density takes Pu's mass number as 244.", "A label such as Br1 counts that element's sites, in the structure's order.", "The formation energy is relative to fcc Pb, distorted δ-Pu (not its usual form, antiferromagnetic in r²SCAN+rVV10, unlike the real metal) and solid Br₂.", "Our list of phases has no other structure of this formula, so none was compared.", "A partly filled 5f shell has several states in r²SCAN, and a calculation can end in one that is up to 0.1 eV per atom above the lowest, with another gap and another ranking of the magnetic orders.", "The moments on plutonium are the spins alone, without the orbital moment, which opposes the spin and is usually as large or larger. The real moments on plutonium, and their order, may be quite different, or they may vanish. With five 5f electrons plutonium's real moment is about 1 μB at most, and with six it is zero, so a larger spin here doesn't mean a larger real moment.", "Plutonium has no stable isotope, so this crystal is radioactive.", "r²SCAN+rVV10 can choose the wrong magnetic order, or give one to a crystal that really has none."], "caution": "Some of these results are doubtful; see the notes after them.", "structure": {"cell": {"a": 7.166, "b": 11.463, "c": 7.162, "beta": 106.1}, "sites": [["Pb", "2a", 0, 0, 0], ["Pu", "2d", 0, 0.5, 0.5], ["Br", "4i", 0.2391, 0, 0.7167], ["Br", "8j", 0.2157, 0.3329, 0.7464]], "relaxed_in": "r²SCAN+rVV10", "before_relaxation": {"source": "a calculated one from the Alexandria database", "space_group": "C2/m", "cell": {"a": 7.262, "b": 12.742, "c": 7.226, "beta": 106.43}, "sites": [["Pb", "2a", 0, 0, 0], ["Pu", "2d", 0, 0.5, 0.5], ["Br", "4i", 0.2559, 0, 0.731], ["Br", "8j", 0.2259, 0.3479, 0.734]]}}, "values": {"formation_energy_eV_per_atom": -1.352, "energy_above_hull_meV_per_atom": 33, "cohesive_energy_eV_per_atom": 3.31, "band_gap_eV": 0.51, "gap_is_direct": false, "least_direct_gap_eV": 0.66, "density_g_per_cm3": 5.47, "volume_Å3_per_atom": 35.33, "magnetic_order": "ferromagnetic", "kind_of_order_is_decided_in_this_method": false, "net_moment_μB_per_formula_unit": 4.0, "formation_energy_with_spin_orbit_eV_per_atom": -1.331, "band_gap_with_spin_orbit_eV": 0.64, "dimensions_of_bonding": 2, "is_polar": false, "nearest_neighbours_Å": {"Pu–Br": 2.74, "Pb–Br": 3.0}, "neighbours": {"Pb": "6 Br (2 at 3.00 and 4 at 3.01 Å) [PbBr₆ octahedron, angles 79 to 101°]", "Pu": "6 Br (2 at 2.74 and 4 at 2.77 Å) [PuBr₆ octahedron]", "Br1": "1 Pu at 2.74 Å and 1 Pb at 3.00 Å", "Br2": "1 Pu at 2.77 Å and 1 Pb at 3.01 Å"}, "lowest_mixture_of_other_formulas": [{"formula": "PuBr4", "space_group": "C2/c", "share_of_atoms": 0.625, "formation_energy_eV_per_atom": -1.583, "structure_is_by_analogy": true}, {"formula": "PbBr2", "space_group": "Pnma", "share_of_atoms": 0.375, "formation_energy_eV_per_atom": -1.055, "structure_is_from": "the Materials Project"}], "energy_above_that_mixture_meV_per_atom": 33}, "notes_on_the_results": {"notes": ["Through its 6 Br, Pb shares edges with 2 Pu, and corners with 2 Pu. Through its 6 Br, Pu shares edges with 2 Pb, and corners with 2 Pb.", "The strongest bonds, judged by their lengths, form layers, and the shortest contact between those is Br–Br at 3.83 Å.", "The magnetic order is undecided, since the lowest states are too close to rank with confidence.", "The band gap is indirect, from the zone-boundary point k = (0.5, 0.5, 0) to a point near k = (0.45, 0, −0.56). Both edges of the gap belong to the majority spin. The least direct gap within one spin lies at a point near k = (0.25, 0.25, 0.27). r²SCAN puts the filled 5f levels of plutonium too high and the empty ones too low, so the real gap may be much wider than r²SCAN's, as it was by 1.5 to 2 eV in our tests of three dioxides. Here k is in the reciprocal axes of the conventional cell.", "Spin–orbit coupling changes the gap by at most a third, and on average narrows the direct gaps by under a third of the least one, so the bands are taken not to be inverted by it."]}, "run_times": {"relaxation_and_ground_state": ["The learned potential PET-OMat, first guess at the structure, which DFT may not use (8 atoms): 7 s on 4 vCPUs (Intel Xeon).", "r²SCAN+rVV10 single point, 2 runs (8 atoms, spin-polarised): 73 s (64 k-points, light settings) and 1.8 min (30 k-points) on 4 vCPUs (Intel Xeon).", "r²SCAN+rVV10 single point, 14 runs (spin-polarised): from 14 s (8 atoms, 96 k-points, light settings) to 2.2 min (8 atoms, 192 k-points) on 16 vCPUs, summing to 12 min.", "r²SCAN+rVV10 relaxation, 10 runs (spin-polarised): from 42 s (8 atoms, 160 k-points, 2 steps) to 12 min (32 atoms, 48 k-points, 2 steps) on 16 vCPUs, summing to 41 min.", "r²SCAN+rVV10 single point with band energies, 2 runs (8 atoms, 192 k-points, spin-polarised): 88 s (bands at 52 k-points) and 2.5 min (bands at 150 k-points) on 16 vCPUs (Intel Xeon).", "r²SCAN+rVV10 single point with band energies (8 atoms, 45 k-points, bands at 13 k-points, spin-polarised): 3.0 min on 4 vCPUs (Intel Xeon).", "r²SCAN+rVV10+SOC single point with band energies, 2 runs (8 atoms, 45 k-points): 58 s (bands at 13 k-points) and 2.5 min (with a search for the band edges over many further k-points) on 16 vCPUs (AMD EPYC).", "Together these used 16 vCPU-hours."]}}